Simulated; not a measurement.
{"formula": "MoCrNi6", "space_group": "Fmmm", "property": "altermagnetism and spin splitting", "method": {"name": "r²SCAN", "program": "dft", "known_error": "Its classing of a given order agreed with a second analysis for all 137 antiferromagnets in our tests, so it is as sure as the calculated order and structure."}, "notes": ["In the calculated order, spins are opposed in all of the Cr–Cr pairs at 4.38 Å and in none at 5.04 Å. The real crystal's pattern can be another.", "The remaining notes are on the crystal's structure and ground state.", "r²SCAN puts the magnetic metals Cr, Fe and Co too low in energy beside many of their compounds, so one that has been made can seem unstable, most of all where that element is among its competing phases.", "r²SCAN can give a metal moments that are too large, or that the real one lacks, and can choose the wrong order."], "structure": {"cell": {"a": 5.039, "b": 7.164, "c": 10.023}, "sites": [["Mo", "4a", 0, 0, 0], ["Cr", "4b", 0, 0, 0.5], ["Ni", "8i", 0, 0, 0.2501], ["Ni", "16j", 0.25, 0.25, 0.1287]], "relaxed_in": "r²SCAN", "starting_structure": "a calculated one from the Alexandria database"}, "values": {"is_altermagnet": false, "largest_spin_moment_within_a_sphere_μB": 2.33}, "ground_state": {"method": "r²SCAN", "program": "dft", "energy_above_hull_meV_per_atom": 70, "magnetic_order": "antiferromagnetic"}, "notes_on_the_results": {"notes": ["It isn't an altermagnet, since a translation takes one spin's atoms to the other's, which makes the two spins' bands the same at every k-point. None of the orders that were searched is one."]}}